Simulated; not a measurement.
{"formula": "Y8IrAu2", "space_group": "C2/m", "property": "Mössbauer parameters", "of": {"nucleus": "197Au"}, "method": {"name": "r²SCAN", "program": "dft", "known_error": "Those of linear gold(I) were 11 to 38% too small, and those of square-planar gold(III) up to 1.9 mm/s off, most of all where the measured one is near zero. These runs use the DFT code's usual PAW data, as the ground state did."}, "notes": ["The hyperfine field rests on the calculated magnetic order, leaves out its orbital and dipolar parts, which can be as large, and isn't given as a value. It has hardly been tested at this nucleus, and may be several times off.", "Spin–orbit coupling is left out, which can move the gradients at and beside Ir and Au. In our tests it moved some heavy elements' by next to nothing, and Bi's in Bi₂Se₃ by over half.", "The gradients are those of the magnetic state, whose order, uneven filling of the orbitals or slight distortion can give a site a gradient or an asymmetry that the structure's symmetry forbids.", "The line was fitted to shifts from −1.47 to +2.45 mm/s, so one outside that range may be further off."], "caution": "The crystal's structure or ground state is in some doubt; see the notes after the results.", "structure": {"cell": {"a": 17.571, "b": 5.128, "c": 6.804, "beta": 106.33}, "sites": [["Y", "4i", 0.0891, 0, 0.4331], ["Y", "4i", 0.162, 0, 0.9677], ["Y", "4i", 0.2975, 0, 0.6834], ["Y", "4i", 0.4688, 0, 0.2061], ["Ir", "2a", 0, 0, 0], ["Au", "4i", 0.3134, 0, 0.2777]], "relaxed_in": "r²SCAN", "starting_structure": "a calculated one from the Alexandria database"}, "values": {"sites": {"Au": {"isomer_shift_mm_per_s": null, "quadrupole_splitting_mm_per_s": -2.39, "Vzz_1e21_V_per_m2": -21.5, "asymmetry": 0.54, "Vzz_axis": "along b", "contact_hyperfine_field_T": null}}}, "ground_state": {"method": "r²SCAN", "program": "dft", "energy_above_hull_meV_per_atom": 46, "magnetic_order": "antiferromagnetic", "kind_of_order_is_decided_in_this_method": false}, "notes_on_the_results": {"notes": ["The parameters are for atoms at rest. Velocities are for the γ ray of 77.3 keV. The splitting has the sign of eQVzz, for the ground level's tabulated quadrupole moment Q of +547 mb (Stone, IAEA, INDC(NDS)-0833, 2021).", "At Au the isomer shift comes out as +5.89 mm/s.", "At Au the calculation gives a contact hyperfine field of size 0.5 T.", "By Löwdin's projections in the DFT code, Au's d orbitals hold 9.50 electrons, and dxy + dx²−y² − (dxz + dyz)/2 − dz² is 0.00, with z along the axis of Vzz. These counts move charge from anions to cations, so they compare only between sites with like neighbours, and to about 0.03 electron. A positive imbalance makes Vzz more positive, but uneven p orbitals, which aren't counted, often outweigh it.", "The isomer shift is against a source in Pt, from the density at the nucleus by a straight line that is fitted to the measured shifts of 12 sites. It misses those by nearly a fifth of their range, so the shift isn't given as a value.", "The remaining notes are on the crystal's structure and ground state.", "The magnetic order is undecided, since the lowest states are too close to rank with confidence. Only some starts reach its moments, and DFT often gives such a metal moments that the real one lacks, so this one's may not be real."]}, "run_times": {"this_property": ["r²SCAN single point with electric field gradients (22 atoms, 336 k-points, spin-polarised): 24 min on 60 vCPUs (Intel Xeon).", "r²SCAN single point with electric field gradients on a coarser k-mesh as a check (22 atoms, 175 k-points, spin-polarised): 22 min on 16 vCPUs (Intel Xeon).", "r²SCAN single point, 2 runs (22 atoms, 192 k-points, spin-polarised): 3.6 to 4.5 min each on 16 vCPUs (AMD EPYC).", "Together these used 33 vCPU-hours."]}}